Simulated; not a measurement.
{"formula": "ScAsS3", "space_group": "Pnma", "property": "Seebeck coefficient against doping and temperature", "of": {"carriers": "holes"}, "method": {"name": "Boltzmann equation at a constant relaxation time, on HSE06's bands with spin–orbit coupling, as our own script fitted them to its levels and r²SCAN's", "program": "The DFT code and BoltzTraP2 26.3.1", "known_error": "In our only tests with gaps over 1 eV in r²SCAN, on three oxides and TiCoSb, whose gaps reach 2.2 eV, it fell short of all 14 measured coefficients, typically by a third. Our checks add no k-points between the lines that a note describes, so a value can occasionally be off by several times what they show, above all where many bands cross near an edge, as in a supercell."}, "notes": ["Each mass is that of one parabolic band with as many holes and the same conductivity or Seebeck coefficient.", "While one sign of carrier conducts, the coefficient depends on how the relaxation time changes with energy, and not on its length. The second set of values has scattering in proportion to the density of states, which in doped crystals missed measurements by more, nearly always falling short, and sometimes had the wrong sign.", "The highest power factor is sought among the dopings of 10¹⁷ to 10²¹ per cm³ that give the coefficient the carriers' own sign, and leave the Fermi level within 0.5 eV of the gap.", "Doping only moves the Fermi level in the static crystal's bands, which is crude at 10²¹ per cm³. Phonon drag and polarons are left out, and whether the crystal can be so doped or so heated isn't calculated."], "caution": "Some of these results are doubtful; see the notes after them.", "values": {"net_doping_per_cm3": [1e+18, 1e+19, 1e+20, 1e+21], "seebeck_coefficient_microvolt_per_K": {"300 K": [588, 392, 206, 42], "600 K": [668, 470, 273, 90], "900 K": [710, 514, 317, 132]}, "seebeck_coefficient_with_scattering_by_density_of_states_microvolt_per_K": {"300 K": [508, 313, 138, 41], "600 K": [623, 426, 235, 88], "900 K": [677, 482, 288, 111]}, "seebeck_coefficient_by_axis_microvolt_per_K": {"a": {"300 K": [586, 389, 201, -7], "600 K": [639, 440, 241, 24], "900 K": [670, 472, 273, 79]}, "b": {"300 K": [609, 412, 227, 73], "600 K": [700, 502, 306, 120], "900 K": [740, 544, 346, 154]}, "c": {"300 K": [557, 360, 172, -13], "600 K": [619, 421, 222, 11], "900 K": [648, 450, 251, 43]}}, "conductivity_over_relaxation_time_1e18_per_ohm_m_s": {"300 K": [0.023, 0.23, 2.2, 15], "600 K": [0.018, 0.18, 1.7, 13], "900 K": [0.015, 0.15, 1.5, 12]}, "conductivity_over_relaxation_time_by_axis_1e18_per_ohm_m_s": {"a": {"300 K": [0.021, 0.21, 2.0, 10], "600 K": [0.014, 0.14, 1.3, 7.2], "900 K": [0.01, 0.099, 0.95, 5.8]}, "b": {"300 K": [0.03, 0.3, 3.0, 28], "600 K": [0.029, 0.29, 2.9, 28], "900 K": [0.028, 0.28, 2.8, 27]}, "c": {"300 K": [0.019, 0.19, 1.7, 6.0], "600 K": [0.011, 0.11, 0.98, 4.4], "900 K": [0.0069, 0.068, 0.64, 3.4]}}, "undoped_seebeck_coefficient_microvolt_per_K": {"900 K": -564}, "undoped_seebeck_coefficient_with_scattering_by_density_of_states_microvolt_per_K": {"900 K": -824}, "undoped_seebeck_coefficient_by_axis_microvolt_per_K": {"a": {"900 K": 922}, "b": {"900 K": -705}, "c": {"900 K": 733}}, "undoped_conductivity_over_relaxation_time_1e18_per_ohm_m_s": {"900 K": 0.00098}, "undoped_conductivity_over_relaxation_time_by_axis_1e18_per_ohm_m_s": {"a": {"900 K": 0.00015}, "b": {"900 K": 0.0027}, "c": {"900 K": 0.00012}}, "undoped_carriers_of_each_sign_per_cm3": {"900 K": 1.5e+16}, "fermi_level_below_the_valence_band_top_eV": {"300 K": [-0.11, -0.05, 0.02, 0.14], "600 K": [-0.28, -0.16, -0.04, 0.13], "900 K": [-0.48, -0.3, -0.11, 0.11]}, "conductivity_mass_in_electron_masses": {"300 K": [1.2, 1.2, 1.3, 1.9], "600 K": [1.6, 1.6, 1.6, 2.1], "900 K": [1.9, 1.9, 1.9, 2.3]}, "seebeck_mass_in_electron_masses": {"300 K": [2.1, 2.1, 2.2, 1.4], "600 K": [1.9, 1.9, 1.9, 1.6], "900 K": [1.8, 1.8, 1.8, 1.7]}, "highest_power_factor_over_relaxation_time_1e10_W_per_m_K2_s": {"300 K": 10, "600 K": 16, "900 K": 23}, "doping_at_that_power_factor_per_cm3": {"300 K": 2e+20, "600 K": 3e+20, "900 K": 6e+20}, "seebeck_coefficient_at_that_power_factor_microvolt_per_K": {"300 K": 158, "600 K": 181, "900 K": 174}, "gap_of_these_bands_eV": 1.58}, "structure": {"cell": {"a": 9.532, "b": 3.614, "c": 12.889}, "sites": [["Sc", "4c", 0.1503, 0.25, 0.0364], ["As", "4c", 0.0607, 0.25, 0.639], ["S", "4c", 0.1624, 0.25, 0.478], ["S", "4c", 0.304, 0.25, 0.2062], ["S", "4c", 0.4926, 0.25, 0.6183]], "relaxed_in": "r²SCAN+rVV10", "starting_structure": "a calculated one from the Alexandria database"}, "ground_state": {"method": "r²SCAN+rVV10", "program": "dft", "energy_above_hull_meV_per_atom": 48, "magnetic_order": "none"}, "notes_on_the_results": {"notes": ["The bands are r²SCAN's, corrected by a fit to HSE06's own levels at 36 k-points. Near the edges the fit misses a point that is left out of it by about 4 meV, on average.", "The bands have a gap of 1.58 eV, against a gap of 1.05 eV in r²SCAN with spin–orbit coupling.", "The sums count the calculated bands' states within 1.2 eV of the band edges, with BoltzTraP2's limit on the Fermi function's argument (fd._FD_XMAX) set to 60. For the second set, our script finds the mean squared velocity at each energy in bins of 0.005 meV, on up to eight randomly shifted k-meshes.", "BoltzTraP2 interpolated the bands from 725 k-points that symmetry leaves distinct, and misses further points near the edges by about 1 meV. The crystal's lattice planes lie up to 12.9 Å apart, so each k-point near a band edge was put on a line of 16 across the zone, at right angles to those planes. As a check, the sums were repeated with lines of half as many, and with a Fourier series that is smoother from one line to the next, each time with other random shifts. That changes the given tables of Seebeck coefficients and conductivities by 2% or less, with a coefficient's size taken as at least 86 μV/K and at most 500.", "The undoped values hang on the gap, and the coefficient above all on the assumption that electrons and holes have the same relaxation time. At 900 K they hold only for a perfect crystal, since a real one's defects can outnumber so few carriers. At 300 and 600 K so few carriers cross the gap that they aren't given.", "The values without an axis are for grains of all orientations side by side. It can conduct under 5% as well along c as it does at best, so the coefficient there is of little use.", "The remaining notes are on the crystal's structure and ground state.", "At its size, the gap in r²SCAN+rVV10 is typically 20 to 40% too narrow, by our tests, and can be under half the real one."]}, "run_times": {"this_property": ["r²SCAN single point, 2 runs (20 atoms): 14 s (20 k-points) and 29 s (84 k-points) on 4 vCPUs (AMD EPYC).", "r²SCAN single point with band energies (20 atoms, 20 k-points, bands at 66 k-points): 11 s on 16 vCPUs (AMD EPYC).", "r²SCAN single point with band energies, 4 runs (20 atoms, 20 k-points): from 13 s (bands at 5 k-points) to 19 s (bands at 14 k-points) on 4 vCPUs (AMD EPYC), summing to 66 s.", "r²SCAN+SOC single point with band energies, 9 runs (20 atoms, 20 k-points): from 19 s (bands at 6 k-points) to 71 s (bands at 76 k-points) on 16 vCPUs (AMD EPYC), summing to 6.3 min.", "Gaussian-process model of a hybrid's correction to the bands, 3 runs: 2 to 4 s each on 4 vCPUs (AMD EPYC), summing to 9 s.", "HSE06+SOC single point with band energies, 3 runs (20 atoms, 10 k-points, light settings): from 80 s (bands at 9 k-points) to 1.8 min (bands at 12 k-points) on 32 vCPUs (AMD EPYC), summing to 4.7 min.", "r²SCAN+SOC single point with band energies, 4 runs (20 atoms, 20 k-points): from 2.1 min to 2.7 min (both of those: bands at 79 k-points) on 16 vCPUs (Intel Xeon), summing to 9.2 min.", "BoltzTraP2, band interpolation and Boltzmann transport, 3 runs (20 atoms, 15 bands): from 17 s to 20 s (both of those: 725 irreducible k-points) on 4 vCPUs (Intel Xeon), summing to 55 s.", "Together these used 6.9 vCPU-hours."]}}